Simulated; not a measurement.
{"formula": "MgZr3Co4", "space_group": "R-3m", "property": "Bader charges", "method": {"name": "r²SCAN, with Bader's analysis of the density", "program": "our DFT code", "known_error": "In our tests on over 100 crystals, our DFT code's and VASP's mean charges of an element differed by 0.01 e in the median, and by about 0.3 e at most, in perchlorates, where our DFT code's match a calculation with all the electrons."}, "notes": ["Sites are numbered by element in the order of the structure's list, and are given only where an element's atoms differ by 0.05 e or more.", "A Bader charge is not an oxidation state: in a salt it's usually smaller, and in an alloy it also counts how the atoms share the space.", "Our own script averages the atoms' charges, and gives any maximum of the density on a bond between two like atoms of a non-metal or metalloid to those atoms.", "Electrons between the atoms, as in an electride, count as an atom's unless the density has a maximum there.", "The remaining notes are on the crystal's structure and ground state.", "r²SCAN puts the magnetic metals Cr, Fe and Co too low in energy beside many of their compounds, so one that has been made can seem unstable, most of all where that element is among its competing phases.", "r²SCAN can give a metal moments that are too large, or that the real one lacks, and can choose the wrong order."], "values": {"mean_charges_e": {"Mg": 1.55, "Zr": 1.37, "Co": -1.41}, "charges_of_unlike_sites_e": {"Co1": -1.25, "Co2": -1.58}, "mean_basin_volumes_Å3": {"Mg": 5.5, "Zr": 14.2, "Co": 19.4}}, "structure": {"cell": {"a": 4.459, "c": 21.884}, "sites": [["Mg", "3a", 0, 0, 0], ["Zr", "3b", 0, 0, 0.5], ["Zr", "6c", 0, 0, 0.2555], ["Co", "6c", 0, 0, 0.1276], ["Co", "6c", 0, 0, 0.3783]], "relaxed_in": "r²SCAN", "starting_structure": "a guess, made by putting other elements into a known structure and scaling its cell"}, "ground_state": {"method": "r²SCAN", "program": "our DFT code", "energy_above_hull_meV_per_atom": 12, "magnetic_order": "ferromagnetic"}, "run_times": {"this_property": ["Our DFT code, r²SCAN single point with Bader charges (8 atoms, 864 k-points, spin-polarised): 34 s on 16 vCPUs (AMD EPYC)."]}}